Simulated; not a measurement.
{"formula": "MoB2", "space_group": "P6_3/mmc", "property": "plasma frequency and Fermi velocity", "method": {"name": "r²SCAN", "program": "The DFT code and BoltzTraP2 26.3.1", "known_error": "In our tests on 28 metals, its plasma frequencies missed the measured ones by 13% in the median and were mostly too high, most of all in the magnets Fe and FeSn, at 1.7 and 2.6 times the measured."}, "caution": "Some of these results are doubtful; see the notes after them.", "values": {"plasma_frequency_eV": null, "rms_fermi_velocity_1e5_m_per_s": null, "resistivity_times_mean_free_path_1e-16_ohm_m2": null}, "structure": {"cell": {"a": 3.014, "c": 13.918}, "sites": [["Mo", "4f", "1/3", "2/3", 0.6364], ["B", "2b", 0, 0, 0.25], ["B", "2c", "1/3", "2/3", 0.25], ["B", "4f", "1/3", "2/3", 0.0228]], "relaxed_in": "r²SCAN", "starting_structure": "a calculated one from the Alexandria database"}, "ground_state": {"method": "r²SCAN", "program": "dft", "energy_above_hull_meV_per_atom": 0, "magnetic_order": "none"}, "notes_on_the_results": {"notes": ["BoltzTraP2 interpolated the bands from 13585 irreducible k-points. The sums over the Fermi surface are at 300 K, without spin–orbit coupling. The plasma frequency is Drude's, unscreened. All electrons are taken to have one mean free path λ, which isn't calculated. Correlations that make electrons heavier are left out. The figures below failed a check, so they are only a guide, and aren't given as values.", "The plasma frequency is 4.84 eV in the ab plane and 6.68 along c, with a root mean square of 5.52. The root-mean-square velocity is 6.63 × 10⁵ m/s. On their own k-mesh, these sums have 0.24 states per eV and atom at the Fermi level.", "The resistivity times λ is 12.9 × 10⁻¹⁶ Ω m² in the ab plane and 9.18 along c, with a harmonic mean of 11.4.", "These figures aren't settled: between the two densest k-meshes that were used, the lowest, the middle and the highest plasma frequency differ by 0.00, 0.00 and 0.86 eV, and their root mean square by 6%."]}, "run_times": {"this_property": ["r²SCAN single point with band energies (12 atoms, 507 k-points, bands at 81 k-points): 10 s on 4 vCPUs (AMD EPYC).", "r²SCAN single point with band energies, 22 runs (12 atoms, 507 k-points): from 7 s (bands at 364 k-points) to 57 s (bands at 1,941 k-points) on 16 vCPUs (AMD EPYC), summing to 6.2 min.", "BoltzTraP2, band interpolation and Boltzmann transport, 5 runs (12 atoms, 6 bands): from 9 s (156 irreducible k-points) to 48 s (2,317 irreducible k-points) on 4 vCPUs (AMD EPYC), summing to 1.7 min.", "BoltzTraP2, band interpolation and Boltzmann transport, 2 runs (12 atoms, 6 bands): 4.3 min (6,450 irreducible k-points) and 24 min (13,585 irreducible k-points) on 32 vCPUs (AMD EPYC).", "Together these used 17 vCPU-hours."]}}